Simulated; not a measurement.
{"formula": "Sr2Rh2Ga3", "space_group": "C2/m", "property": "plasma frequency and Fermi velocity", "method": {"name": "r²SCAN", "program": "The DFT code and BoltzTraP2 26.3.1", "known_error": "In our tests on 28 metals, its plasma frequencies missed the measured ones by 13% in the median and were mostly too high, most of all in the magnets Fe and FeSn, at 1.7 and 2.6 times the measured."}, "notes": ["BoltzTraP2 interpolated the bands from 1016 irreducible k-points. The sums over the Fermi surface are at 300 K, without spin–orbit coupling. The plasma frequency is Drude's, unscreened. All electrons are taken to have one mean free path λ, which isn't calculated. Correlations that make electrons heavier are left out."], "structure": {"cell": {"a": 11.119, "b": 3.984, "c": 7.661, "beta": 118.35}, "sites": [["Sr", "4i", 0.363, 0, 0.2386], ["Rh", "4i", 0.3757, 0, 0.7935], ["Ga", "2a", 0, 0, 0], ["Ga", "4i", 0.1569, 0, 0.44]], "relaxed_in": "r²SCAN", "starting_structure": "a calculated one from the Alexandria database"}, "values": {"plasma_frequency_eV": 3.34, "rms_fermi_velocity_1e5_m_per_s": 4.9, "resistivity_times_mean_free_path_1e-16_ohm_m2": 23.1, "lowest_plasma_frequency_eV": 2.75, "highest_plasma_frequency_eV": 4.05, "resistivity_times_mean_free_path_along_best_axis_1e-16_ohm_m2": 17.2, "resistivity_times_mean_free_path_along_worst_axis_1e-16_ohm_m2": 32.4}, "ground_state": {"method": "r²SCAN", "program": "dft", "energy_above_hull_meV_per_atom": 46, "magnetic_order": "none"}, "notes_on_the_results": {"notes": ["The plasma frequency is 4.05 eV along b, 3.08 at 15° from the normal to the ab plane and 2.75 at 15° from a, with a root mean square of 3.34. On their own k-mesh, these sums have 0.38 states per eV and atom at the Fermi level.", "The resistivity times λ is 17.2 × 10⁻¹⁶ Ω m² along b, 24.5 at 22° from the normal to the ab plane and 32.4 at 3° from [10−1], with a harmonic mean of 23.1."]}, "run_times": {"this_property": ["r²SCAN single point with band energies, 5 runs (7 atoms, 288 k-points): from 9 s (bands at 137 k-points) to 22 s (bands at 1,016 k-points) on 16 vCPUs (Intel Xeon), summing to 79 s.", "BoltzTraP2, band interpolation and Boltzmann transport, 3 runs (7 atoms, 4 bands): from 4 s (137 irreducible k-points) to 6 s (1,016 irreducible k-points) on 4 vCPUs (Intel Xeon), summing to 14 s.", "Together these used 22 vCPU-minutes."]}}